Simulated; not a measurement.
{"formula": "CsRbPdH2", "space_group": "R3m", "property": "orbital make-up of the electronic states", "method": {"name": "r²SCAN+rVV10, with Löwdin's projections of the states", "program": "our DFT code", "known_error": "In our tests on 61 crystals, our DFT code and VASP agreed within 0.05 eV on a centre and 1 point on a share nine times in ten, but another choice of orbitals often changes a share by 10 to 60% of itself, and typically moves a centre by 0.1 eV, or by 0.3 for an early metal's d and 0.7 for a metal's p."}, "notes": ["Our DFT code projects the states on free atoms' orbitals, made orthogonal by Löwdin's method, and our own script averages over energy, so counts and shares are approximate.", "A shell's centre is the mean energy of the middle 80% of its filled states, over all its element's atoms, and its marks are the means around their 10% and 90% points. Its count includes its share of the bonds, so a formally empty shell has one too.", "Energies are from the valence-band top, and states are counted down to −12 eV, or −17 for Cs 5p and Rb 4p. A shell may have gaps between its marks, so its centre is a mean and needn't be a level. Weight in a distant band can pull a mark far out, and the centre too.", "The shares of the highest filled and the lowest empty state are means over any states that are degenerate with them. Those within 0.3 eV can differ, since a flatter band nearby can outweigh that state.", "The empty d shell of Cs isn't projected on, so the other atoms' shares take in part of that weight.", "These states are calculated without spin–orbit coupling, which would split Cs 5p and Rb 4p.", "The remaining notes are on the crystal's structure and ground state.", "The gap in r²SCAN+rVV10 is typically 20 to 30% too narrow, by our tests."], "caution": "Some of these results are doubtful; see the notes after them.", "structure": {"cell": {"a": 5.318, "c": 18.25}, "sites": [["Cs", "3a", 0, 0, 0], ["Rb", "3a", 0, 0, 0.4962], ["Pd", "3a", 0, 0, 0.7444], ["H", "3a", 0, 0, 0.6516], ["H", "3a", 0, 0, 0.8355]], "relaxed_in": "r²SCAN+rVV10", "starting_structure": "a calculated one from the Open Quantum Materials Database"}, "values": {"filled_shells": {"Cs 5p": {"electrons_per_atom": 6.0, "centre_eV": -8.58, "lower_mark_eV": -8.7, "upper_mark_eV": -8.4}, "Rb 4p": {"electrons_per_atom": 6.0, "centre_eV": -11.34, "lower_mark_eV": -11.4, "upper_mark_eV": -11.3}, "Pd 4d": {"electrons_per_atom": 9.6, "centre_eV": -0.78, "lower_mark_eV": -2.3, "upper_mark_eV": -0.5}, "H 1s": {"electrons_per_atom": 1.4, "centre_eV": -2.44, "lower_mark_eV": -4.4, "upper_mark_eV": -1.3}}, "shares_within_0.3_eV_of_the_valence_band_top_percent": {"Pd 4d": 44, "H 1s": 8, "the rest": 48}, "shares_within_0.3_eV_of_the_conduction_band_bottom_percent": {"H 1s": 2, "Pd 4d": 1, "the rest": 96}, "shares_of_the_highest_filled_state_percent": {"Pd 4d": 43, "H 1s": 10, "the rest": 47}, "shares_of_the_lowest_empty_state_percent": {"H 1s": 1, "the rest": 98}}, "ground_state": {"method": "r²SCAN+rVV10", "program": "our DFT code", "energy_above_hull_meV_per_atom": 28, "magnetic_order": "none"}, "notes_on_the_results": {"notes": ["The highest energy at which Cs 5p holds most of the states is −8.44 eV, and the next band begins 4.00 eV above that. The highest energy at which Rb 4p holds most of the states is −11.24 eV, and the next band begins 2.50 eV above that.", "The rest of the states lies in shells that aren't named, such as most elements' outer s, or in no orbital, as between the atoms. At the valence-band top and conduction-band bottom it is so large that the named shells are a poor description. Most metals' empty p shells aren't projected on, so their neighbours' counts and shares take in part of that weight."]}, "run_times": {"this_property": ["Our DFT code, r²SCAN+rVV10 single point with density of states (5 atoms, 6×6×6 k-mesh, 13×13×13 k-mesh for the density of states): 27 s on 16 vCPUs (Intel Xeon)."]}}